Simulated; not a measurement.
{"formula": "IrPtSn2", "space_group": "P-3m1", "property": "electric field gradients and quadrupole couplings", "method": {"name": "r²SCAN", "program": "dft", "known_error": "These runs use's own PAW data, which differ from the ground state's."}, "notes": ["The gradients are for atoms at rest. Vzz is the tensor's principal value of largest size. A coupling is the size of eQVzz/h, for the isotope's tabulated quadrupole moment Q (Stone, IAEA, INDC(NDS)-0833, 2021).", "Spin–orbit coupling is left out, which can move the gradients at and beside Ir, Pt and Sn. In our tests it moved some heavy elements' by next to nothing, and Bi's in Bi₂Se₃ by over half.", "We haven't compared a gradient at Pt with measurement, so the known error doesn't cover it."], "caution": "Some of these results are doubtful; see the notes after them.", "structure": {"cell": {"a": 4.062, "c": 5.556}, "sites": [["Ir", "1a", 0, 0, 0], ["Pt", "1b", 0, 0, 0.5], ["Sn", "2d", "1/3", "2/3", 0.2408]], "relaxed_in": "r²SCAN", "starting_structure": "a calculated one from the Open Quantum Materials Database"}, "values": {"sites": {"Ir": {"Vzz_1e21_V_per_m2": -24.5, "asymmetry": 0.0, "Vzz_axis": "along c (towards a neighbouring Pt)", "isotope": "191Ir", "quadrupole_coupling_size_MHz": 483, "highest_NQR_line_MHz": 242}, "Pt": {"Vzz_1e21_V_per_m2": -30.2, "asymmetry": 0.0}, "Sn": {"Vzz_1e21_V_per_m2": 7.31, "asymmetry": 0.0}}}, "ground_state": {"method": "r²SCAN", "program": "dft", "energy_above_hull_meV_per_atom": 0, "magnetic_order": "none"}, "notes_on_the_results": {"notes": ["By Löwdin's projections in the DFT code, Ir's d orbitals hold 8.25 electrons, and dxy + dx²−y² − (dxz + dyz)/2 − dz² is +0.14, with z along the axis of Vzz. These counts move charge from anions to cations, so they compare only between sites with like neighbours, and to about 0.03 electron. A positive imbalance makes Vzz more positive, but uneven p orbitals, which aren't counted, often outweigh it.", "The gradient at Pt is what is left of large parts that cancel.", "The gradient at Ir is less sure than the known error says.", "At Pt and Sn, a coarser mesh of k-points may change the gradient by up to a quarter, or by 0.04 × 10²¹ V/m² where it is small."]}, "run_times": {"this_property": ["r²SCAN single point with electric field gradients (4 atoms, 15,360 k-points): 2.4 min on 4 vCPUs (Intel Xeon).", "r²SCAN single point with electric field gradients on a coarser k-mesh as a check (4 atoms, 6,000 k-points): 87 s on 4 vCPUs (Intel Xeon).", "r²SCAN single point (4 atoms, 3,072 k-points): 27 s on 4 vCPUs (AMD EPYC).", "Together these used 17 vCPU-minutes."]}}